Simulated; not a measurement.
{"formula": "CuGaTeSe", "space_group": "Cc", "property": "Raman spectrum", "method": {"name": "harmonic modes at Γ, from force constants by displacements in r²SCAN+rVV10, and Born charges and Raman tensors by perturbation theory in r²SCAN, with Placzek's formula for a powder's areas at 532 nm and 300 K, off resonance", "program": "The DFT code, with our own scripts for the modes, their symmetries and their areas", "known_error": "In our tests on 40 insulators, half of 110 measured Raman lines were met within 1.4%, and nine in ten within 7%."}, "notes": ["Strongest means of largest area. Widths aren't calculated, and a narrow line may stand taller.", "Only a few kinds of bond are examined in naming a mode's motion, so it may also stretch others.", "The values leave out spin–orbit coupling.", "The remaining notes are on the crystal's structure and ground state.", "r²SCAN+rVV10 puts Cu's and Ag's filled d levels too high, so such a compound's gap is typically 0.6 to 1.1 eV too narrow, and can close."], "caution": "Some of these results are doubtful; see the notes after them.", "values": {"lines_allowed_by_symmetry": 21, "strongest_line_cm-1": null, "strongest_line_percent_of_area": null, "strongest_line_efficiency_1e-9_per_cm_per_sr": null, "total_efficiency_1e-9_per_cm_per_sr": null, "lines": [{"frequency_cm-1": 62, "symmetry": "A′", "area_percent_of_strongest": null, "kinetic_energy_and_motion": "Cu 41%, Te 31%, Se 17%"}, {"frequency_cm-1": 62, "symmetry": "A″", "area_percent_of_strongest": null, "kinetic_energy_and_motion": "Cu 40%, Te 33%, Se 15%"}, {"frequency_cm-1": 80, "symmetry": "A′", "area_percent_of_strongest": null, "kinetic_energy_and_motion": "Cu 36%, Ga 25%, Te 23%"}, {"frequency_cm-1": 84, "symmetry": "A″", "area_percent_of_strongest": null, "kinetic_energy_and_motion": "Te 39%, Ga 30%, Cu 20%"}, {"frequency_cm-1": 85, "symmetry": "A′", "area_percent_of_strongest": null, "kinetic_energy_and_motion": "Ga 38%, Se 25%, Te 22%"}, {"frequency_cm-1": 89, "symmetry": "A″", "area_percent_of_strongest": null, "kinetic_energy_and_motion": "Cu 36%, Ga 23%, Se 22%"}, {"frequency_cm-1": 151, "symmetry": "A′", "area_percent_of_strongest": null, "kinetic_energy_and_motion": "Cu 71%, Te 23%"}, {"frequency_cm-1": 151, "symmetry": "A″", "area_percent_of_strongest": null, "kinetic_energy_and_motion": "Cu 76%"}, {"frequency_cm-1": 159, "symmetry": "A″", "area_percent_of_strongest": null, "kinetic_energy_and_motion": "Te 55%, Se 32%"}, {"frequency_cm-1": 161, "symmetry": "A′", "area_percent_of_strongest": null, "kinetic_energy_and_motion": "Se 53%, Te 31%"}, {"frequency_cm-1": 171, "symmetry": "A″", "area_percent_of_strongest": null, "kinetic_energy_and_motion": "Te 52%, Se 27%"}, {"frequency_cm-1": 172, "symmetry": "A″", "area_percent_of_strongest": null, "kinetic_energy_and_motion": "Cu 54%, Ga 20%, Se 17%; stretches Cu–Se"}, {"frequency_cm-1": 174, "symmetry": "A′", "area_percent_of_strongest": null, "kinetic_energy_and_motion": "Cu 54%, Te 45%"}, {"frequency_cm-1": 190, "symmetry": "A″", "area_percent_of_strongest": null, "kinetic_energy_and_motion": "Se 64%, Cu 30%; stretches Cu–Se"}, {"frequency_cm-1": 197, "symmetry": "A′", "area_percent_of_strongest": null, "kinetic_energy_and_motion": "Se 51%, Cu 38%; stretches Cu–Se"}, {"frequency_cm-1": 207, "symmetry": "A′", "area_percent_of_strongest": null, "kinetic_energy_and_motion": "Ga 52%, Te 39%"}, {"frequency_cm-1": 214, "symmetry": "A″", "area_percent_of_strongest": null, "kinetic_energy_and_motion": "Ga 68%, Te 28%"}, {"frequency_cm-1": 222, "symmetry": "A″", "area_percent_of_strongest": null, "kinetic_energy_and_motion": "Ga 51%, Se 40%; stretches Ga–Se"}, {"frequency_cm-1": 225, "symmetry": "A′", "area_percent_of_strongest": null, "kinetic_energy_and_motion": "Ga 58%, Se 33%; stretches Ga–Se"}, {"frequency_cm-1": 233, "symmetry": "A′", "area_percent_of_strongest": null, "kinetic_energy_and_motion": "Se 52%, Ga 46%; stretches Ga–Se"}, {"frequency_cm-1": 238, "symmetry": "A″", "area_percent_of_strongest": null, "kinetic_energy_and_motion": "Ga 56%, Se 43%; stretches Ga–Se"}], "optical_modes_by_where_symmetry_allows_them": {"Raman and infrared": "10A′ + 11A″"}, "mean_electronic_permittivity": 10.65}, "structure": {"cell": {"a": 8.189, "b": 8.187, "c": 7.026, "beta": 125.01}, "sites": [["Cu", "4a", 0, 0.138, 0], ["Ga", "4a", 0.0242, 0.3854, 0.4995], ["Te", "4a", 0.1337, 0.1195, 0.7503], ["Se", "4a", 0.1417, 0.3725, 0.2492]], "relaxed_in": "r²SCAN+rVV10", "starting_structure": "a calculated one from the Open Quantum Materials Database"}, "ground_state": {"method": "r²SCAN+rVV10", "program": "dft", "energy_above_hull_meV_per_atom": 14, "magnetic_order": "none"}, "notes_on_the_results": {"notes": ["In r²SCAN+rVV10 the least direct gap is only 0.67 eV, under our limit of 0.7 eV, below which a response of third order depends strongly on the gap, and may not be converged. So the lines' areas are unsettled, and nothing that rests on them counts as a value.", "By the unsettled areas, the line of largest area, at 161 cm⁻¹ and of symmetry A′, has an efficiency of 20132 × 10⁻⁹ per cm and steradian, and 62% of the area of all the transverse lines. Together, they have 32600 × 10⁻⁹ per cm and steradian.", "In the vibration at 161 cm⁻¹, with the largest move of an atom taken as 0.1 Å, the first-order changes of length include +0.07 to +0.08 Å for Cu–Se (2.40 to 2.41 Å long), −0.03 Å for Ga–Se (2.44 to 2.45 Å long) and −0.07 to −0.06 Å for Ga–Te (2.61 to 2.62 Å long).", "With a least direct gap of only 0.67 eV in r²SCAN+rVV10, the Raman strengths are rough, and in our test a gap of 1.2 eV gave ZnO the wrong strongest line. They grow fast as a gap narrows, so any error in the gap shows in them, and a laser of 2.33 eV that is near the real gap, or above it, gives other strengths, by resonance.", "Polar modes are given at their transverse frequencies, with only the Raman area that is scattered within about 15 cm⁻¹ of those. Their longitudinal and oblique waves scatter at other frequencies, up to 251 cm⁻¹, and are left out of the lines, the total and the shares.", "A separate calculation of its harmonic spectrum, by frozen waves, found no imaginary mode at its own wavevectors."]}, "run_times": {"this_property": ["r²SCAN+rVV10 finite-difference Γ-point phonons with their ground state (8 atoms, 200 k-points): 3.0 min on 16 vCPUs (AMD EPYC).", "r²SCAN DFPT permittivity and Born charges with their ground state (8 atoms, 200 k-points, further k-points of its own for the field's response): 4.3 min on 16 vCPUs (AMD EPYC).", "r²SCAN DFPT Raman tensors and χ⁽²⁾ with their ground state (8 atoms, 4×4×4 k-mesh, 567-point k-mesh for the density and further k-points of its own for the field's response): 20 min on 16 vCPUs (AMD EPYC).", "Together these used 7.4 vCPU-hours."]}}